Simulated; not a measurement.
{"formula": "Hf2Zr4Sn3C3", "space_group": "C2/c", "property": "Mössbauer parameters", "of": {"nucleus": "119Sn"}, "method": {"name": "r²SCAN", "program": "dft", "known_error": "In our tests its isomer shifts missed 27 measured ones by 0.12 mm/s on average, and its splittings were typically a quarter off, and too large for tin(II)."}, "notes": ["The parameters are for atoms at rest. Velocities are for the γ ray of 23.87 keV. The splitting has the sign of eQVzz, for the excited level's tabulated quadrupole moment Q of −132 mb (Stone, IAEA, INDC(NDS)-0833, 2021). A site's number counts its element's sites in the structure's order.", "The isomer shift is against CaSnO₃ or SnO₂, from the density at the nucleus by a straight line that is fitted to the measured shifts of 27 sites. How well it ranks similar crystals hasn't been tested.", "Spin–orbit coupling is left out, which can move the gradients at and beside Hf and Sn. In our tests it moved some heavy elements' by next to nothing, and Bi's in Bi₂Se₃ by over half."], "structure": {"cell": {"a": 10.085, "b": 5.823, "c": 14.954, "beta": 102.99}, "sites": [["Hf", "8f", 0.0562, 0.0839, 0.9168], ["Zr", "8f", 0.112, 0.4178, 0.086], ["Zr", "8f", 0.2207, 0.416, 0.414], ["Sn", "4e", 0, 0.5911, 0.25], ["Sn", "8f", 0.1629, 0.0795, 0.2497], ["C", "4c", 0.25, 0.25, 0], ["C", "8f", 0.0821, 0.2465, 0.5]], "relaxed_in": "r²SCAN", "starting_structure": "a calculated one from the Open Quantum Materials Database"}, "values": {"sites": {"Sn1": {"isomer_shift_mm_per_s": 2.04, "quadrupole_splitting_mm_per_s": 2.49, "Vzz_1e21_V_per_m2": -30.1, "asymmetry": 0.01, "Vzz_axis": "at 38° to its shortest bond (to Hf)"}, "Sn2": {"isomer_shift_mm_per_s": 2.05, "quadrupole_splitting_mm_per_s": 2.51, "Vzz_1e21_V_per_m2": -30.2, "asymmetry": 0.0, "Vzz_axis": "at 38° to its shortest bond (to Hf)"}}, "mean_isomer_shift_mm_per_s": 2.05}, "ground_state": {"method": "r²SCAN", "program": "dft", "energy_above_hull_meV_per_atom": 5, "magnetic_order": "none"}, "notes_on_the_results": {"notes": ["By Löwdin's projections, Sn1's valence shell holds 1.43 s and 2.86 p electrons, of which the p orbital along the axis of Vzz holds 1.21 electrons, and the two across it 0.82 each on average; Sn2's valence shell holds 1.43 s and 2.86 p electrons, of which the p orbital along the axis of Vzz holds 1.21 electrons, and the two across it 0.82 each on average. These counts move charge from anions to cations, so they compare only between sites with like neighbours, and to about 0.03 electron. In our tests such counts followed large changes of a gradient, but not always those of about 10%. In a few test crystals an s electron was worth about +3.6 mm/s of shift, and a p electron −0.4."]}, "run_times": {"this_property": ["r²SCAN single point with electric field gradients, 2 runs (24 atoms): 27 s (484 k-points) and 46 s (225 k-points) on 16 vCPUs.", "r²SCAN single point (24 atoms, 225 k-points): 69 s on 16 vCPUs (Intel Xeon).", "Together these used 38 vCPU-minutes."]}}